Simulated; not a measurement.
{"formula": "Sc2W2Si2C", "space_group": "C2/m", "property": "orbital make-up of the electronic states", "method": {"name": "r²SCAN, with Löwdin's projections of the states", "program": "our DFT code", "known_error": "In our tests on 61 crystals, our DFT code and VASP agreed within 0.05 eV on a centre and 1 point on a share nine times in ten, but another choice of orbitals often changes a share by 10 to 60% of itself, and typically moves a centre by 0.1 eV, or by 0.3 for an early metal's d and 0.7 for a metal's p."}, "notes": ["Our DFT code projects the states on free atoms' orbitals, made orthogonal by Löwdin's method, and our own script averages over energy, so counts and shares are approximate.", "A shell's centre is the mean energy of the middle 80% of its filled states, over all its element's atoms, and its marks are the means around their 10% and 90% points. Its count includes its share of the bonds, so a formally empty shell has one too.", "Energies are from the Fermi level, and states are counted down to −17 eV. A shell may have gaps between its marks, so its centre is a mean and needn't be a level. Weight in a distant band can pull a mark far out, and the centre too.", "Densities of states are of both spins, and are converged to about 5%, except beside narrow peaks and in dips. Those at the Fermi level are averaged over about 0.1 eV, so beside a steep edge they take in its tail.", "The rest of the states lies in shells that aren't named, such as most elements' outer s, or in no orbital, as between the atoms. Most metals' empty p shells aren't projected on, so their neighbours' counts and shares take in part of that weight.", "The d shell of Sc is wide enough to take in part of the neighbours' states, so its weight in the filled states and at the Fermi level can be too high.", "These states are calculated without spin–orbit coupling, which would split W 5d."], "values": {"filled_shells": {"Sc 3d": {"electrons_per_atom": 1.8, "centre_eV": -2.34, "lower_mark_eV": null, "upper_mark_eV": -0.4}, "W 5d": {"electrons_per_atom": 5.1, "centre_eV": -3.13, "lower_mark_eV": -6.4, "upper_mark_eV": -0.9}, "Si 3p": {"electrons_per_atom": 3.1, "centre_eV": -3.69, "lower_mark_eV": -6.7, "upper_mark_eV": -1.4}, "C 2p": {"electrons_per_atom": 3.3, "centre_eV": -3.95, "lower_mark_eV": -5.4, "upper_mark_eV": -1.8}}, "states_at_the_fermi_level_per_eV_per_atom": 0.22, "mean_states_per_eV_per_atom_in_ranges_from_the_fermi_level": {"−1.5 to 0 eV": 0.45, "−0.3 to 0 eV": 0.29, "0 to 0.3 eV": 0.2, "0 to 1.5 eV": 0.5}, "shares_at_the_fermi_level_percent": {"W 5d": 45, "Sc 3d": 37, "Si 3p": 8, "C 2p": 3, "the rest": 8}, "states_at_the_fermi_level_per_eV_per_atom_of_its_element": {"Sc 3d": 0.28, "W 5d": 0.34, "Si 3p": 0.06, "C 2p": 0.046}}, "structure": {"cell": {"a": 10.988, "b": 3.628, "c": 6.852, "beta": 124.76}, "sites": [["Sc", "4i", 0.4303, 0, 0.7141], ["W", "4i", 0.2062, 0, 0.0888], ["Si", "4i", 0.1291, 0, 0.6471], ["C", "2a", 0, 0, 0]], "relaxed_in": "r²SCAN", "starting_structure": "a calculated one from the Alexandria database"}, "ground_state": {"method": "r²SCAN", "program": "our DFT code", "energy_above_hull_meV_per_atom": 71, "magnetic_order": "none"}, "notes_on_the_results": {"notes": ["Part of Sc 3d lies far down, among the s bands, which pull its lower mark down to −6.9 eV, so that isn't given as a value.", "Within 1.5 eV of the Fermi level the density of states, per eV and atom and averaged over about 0.1 eV, is highest (0.86) at the upper end of that range. Within 1.5 eV of the Fermi level it is lowest (0.18) at +0.10 eV."]}, "run_times": {"this_property": ["Our DFT code, r²SCAN single point with density of states (7 atoms, 11×11×11 k-mesh, 20×20×20 k-mesh for the density of states): 91 s on 16 vCPUs (Intel Xeon)."]}}